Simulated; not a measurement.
{"formula": "CaFeSiO5", "space_group": "C2/c", "property": "band gap", "method": {"name": "HSE06, without phonons or spin–orbit coupling", "program": "dft", "known_error": "In our tests on 44 magnetic insulators of 3d metals, HSE06 missed the measured gap, mostly an edge of absorption, by 0.7 eV on average, and was usually too wide."}, "notes": ["Those differ slightly, which adds to the error of any difference between the runs, and can by itself fail a check.", "Whether the gap is direct is judged in the zone of the magnetic cell, which is twice as large as the crystal's primitive cell and folds its bands.", "HSE06 can hold up moments and open a false gap in a compound that is really a metal, as many with one d electron or a mixed valence are.", "The remaining notes are on the crystal's structure and ground state.", "r²SCAN+U can choose the wrong magnetic order, or give one to a crystal that really has none."], "values": {"band_gap_eV": 0.99, "gap_type": "indirect", "least_direct_gap_eV": 1.02, "sizes_of_the_largest_moments_within_atomic_spheres_μB": {"Fe": 3.3}}, "structure": {"cell": {"a": 6.459, "b": 8.826, "c": 6.814, "beta": 113.87}, "sites": [["Ca", "4e", 0, 0.3295, 0.25], ["Fe", "4a", 0, 0, 0], ["Si", "4e", 0, 0.6791, 0.25], ["O", "4e", 0, 0.0684, 0.25], ["O", "8f", 0.1029, 0.2177, 0.6134], ["O", "8f", 0.1872, 0.4392, 0.9142]], "relaxed_in": "r²SCAN+U (U = 2.5 eV on Fe)", "starting_structure": "a calculated one from the Alexandria database"}, "ground_state": {"method": "r²SCAN+U", "program": "dft", "energy_above_hull_meV_per_atom": 82, "band_gap_eV": 0.11, "magnetic_order": "antiferromagnetic"}, "run_times": {"this_property": ["HSE06 single point with band energies, 2 runs (32 atoms, 24 k-points, spin-polarised): 85 s (bands at 4 k-points) and 89 s (bands at 5 k-points) on 16 vCPUs (AMD EPYC).", "PBEsol+U single point, 2 runs (32 atoms, 8 k-points, spin-polarised): 15 to 16 s each on 4 vCPUs (AMD EPYC).", "PBEsol+U search for the lowest filling of the orbitals (32 atoms, 8 k-points, spin-polarised, light settings): 39 s on 4 vCPUs (AMD EPYC).", "HSE06 single point with band energies (32 atoms, 24 k-points, bands at 4 k-points, spin-polarised): 7.7 min on 16 vCPUs (AMD EPYC).", "Together these used 2.9 vCPU-hours."]}}